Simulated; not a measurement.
{"material": "amorphous Zn₀.₈La₀.₂O₁.₁ on monolayer MoSe₂", "family": "amorphous insulators on monolayer channels", "design": {"channel": "MoSe2", "host": "Zn", "guest": "La", "share": 0.2, "nitrogen": 0}, "what": "one cell of amorphous Zn₀.₈La₀.₂O₁.₁", "formula": "La12Zn48O66", "method": "Quenched from the melt with the learned potential PET-MAD, which also gave the vibrations, and relaxed with its cell in r²SCAN (our DFT code). The gap with vibrations is from one snapshot, so its difference from the gap at rest is noisy. A gap is at Γ. It passes over one filled level for every 20 anions, and up to as many empty ones that are spread over fewer than ten atoms. The optical permittivity is from r²SCAN in VASP.", "check_against_measurements": {"summary": "This method failed its check, against 20 barriers for holes by photoemission on MoS₂ and WS₂ of one or more layers. A change of insulator was 1.31 eV off (root mean square), where 0.5 was allowed and predicting no change gives 1.28. The values were 1.0 eV off, and the worst, one each of TiO₂ and ZnO, 2.5 eV. Three changes of channel on silica were 0.95 eV off, against 0.57. Six conduction edges by internal photoemission were from 0.4 eV too low to 1.4 eV too high. These figures are from before hydrogen was tethered to the anions in the melt. The channel's gap, which the barrier for electrons subtracts, is unchecked, as are the density, the permittivity and the bonds.", "properties": {}}, "caveats": ["By our own rule, a cell is partly crystallised if its cations' strongest Bragg peak is over half a perfect crystal's. Glassy ones have 0.15 to 0.4 of it, and some lie between.", "The hybrid's gaps of these glasses can miss those of real films by about 2 eV either way. Silica's is 9.9 eV against a measured 8.9 (Afanas'ev and Stesmans, 2000)."], "quench_ps": 15.0, "partly_crystallised": false, "density_g_cm3": 5.671, "optical_permittivity_zz": 4.196, "gap_ev": {"r2scan": 1.998, "hse06": 3.141, "dielectric_dependent_pbe0": 3.757, "dielectric_dependent_pbe0_with_vibrations": 3.521}, "cations": {"La": {"anions_around": 6.5, "median_bond_angstrom": 2.472}, "Zn": {"anions_around": 3.979, "median_bond_angstrom": 1.982}}, "largest_force_left_ev_angstrom": 0.025, "structure_from_learned_potential": {"lattice_angstrom": [[12.028, 0.0, 0.0], [0.0, 12.028, 0.0], [0.0, 0.0, 12.028]], "sites_fractional": [["Zn", 0.3708, 0.1974, 0.7108], ["O", 0.9319, 0.3603, 0.2975], ["O", 0.0867, 0.8873, 0.7917], ["O", 0.609, 0.1349, 0.4961], ["O", 0.9766, 0.1174, 0.2107], ["O", 0.0342, 0.8729, 0.0457], ["O", 0.1781, 0.6682, 0.068], ["Zn", 0.9439, 0.6346, 0.5589], ["O", 0.8815, 0.7819, 0.2601], ["Zn", 0.9152, 0.1779, 0.9162], ["O", 0.448, 0.0262, 0.1341], ["O", 0.6018, 0.8953, 0.9803], ["O", 0.3296, 0.6975, 0.4945], ["O", 0.4521, 0.8981, 0.62], ["Zn", 0.8052, 0.0029, 0.7354], ["O", 0.662, 0.4539, 0.0828], ["Zn", 0.1832, 0.1113, 0.5608], ["Zn", 0.6294, 0.6717, 0.6479], ["Zn", 0.9077, 0.594, 0.9693], ["Zn", 0.5509, 0.2246, 0.8789], ["O", 0.9647, 0.5019, 0.6404], ["Zn", 0.2142, 0.5215, 0.3344], ["Zn", 0.2198, 0.9792, 0.7572], ["La", 0.6736, 0.4628, 0.4788], ["Zn", 0.2917, 0.4, 0.0832], ["Zn", 0.264, 0.7639, 0.3508], ["Zn", 0.6438, 0.1328, 0.6546], ["Zn", 0.8577, 0.8997, 0.5156], ["O", 0.1939, 0.4145, 0.4486], ["La", 0.2371, 0.1673, 0.9401], ["La", 0.038, 0.301, 0.153], ["Zn", 0.0181, 0.7526, 0.3476], ["Zn", 0.4582, 0.3416, 0.2718], ["O", 0.189, 0.4306, 0.1993], ["Zn", 0.9085, 0.1397, 0.586], ["Zn", 0.1032, 0.2685, 0.7221], ["La", 0.5797, 0.9434, 0.4775], ["O", 0.8453, 0.0226, 0.8865], ["O", 0.8625, 0.1008, 0.4256], ["O", 0.8061, 0.9653, 0.117], ["Zn", 0.0711, 0.4174, 0.9007], ["O", 0.1634, 0.3348, 0.0002], ["La", 0.4883, 0.668, 0.3557], ["O", 0.9781, 0.3, 0.8273], ["Zn", 0.9011, 0.5218, 0.2655], ["O", 0.7988, 0.7067, 0.0187], ["La", 0.166, 0.7302, 0.8804], ["O", 0.5733, 0.6169, 0.9607], ["O", 0.6727, 0.9609, 0.6604], ["O", 0.3713, 0.4931, 0.9786], ["Zn", 0.5627, 0.9051, 0.1497], ["Zn", 0.8863, 0.8222, 0.0977], ["O", 0.5192, 0.1283, 0.7536], ["La", 0.5086, 0.9276, 0.792], ["La", 0.3869, 0.6731, 0.0795], ["O", 0.3274, 0.9884, 0.8792], ["O", 0.1808, 0.4065, 0.7645], ["O", 0.4396, 0.3134, 0.1101], ["Zn", 0.5298, 0.4234, 0.7056], ["Zn", 0.0097, 0.1135, 0.3672], ["O", 0.3599, 0.7463, 0.8982], ["Zn", 0.6763, 0.6296, 0.1184], ["Zn", 0.7158, 0.0095, 0.9853], ["Zn", 0.0607, 0.8709, 0.6283], ["O", 0.7938, 0.1736, 0.701], ["O", 0.8547, 0.5652, 0.4472], ["O", 0.2045, 0.1415, 0.7432], ["Zn", 0.1536, 0.8105, 0.1445], ["Zn", 0.7413, 0.2148, 0.4416], ["La", 0.7763, 0.1441, 0.1943], ["Zn", 0.9948, 0.9573, 0.9004], ["O", 0.6333, 0.1544, 0.0079], ["O", 0.0525, 0.5958, 0.309], ["O", 0.0419, 0.5749, 0.8816], ["Zn", 0.6646, 0.4239, 0.2365], ["Zn", 0.6686, 0.5315, 0.8596], ["O", 0.7401, 0.5723, 0.2613], ["O", 0.3312, 0.1925, 0.5585], ["La", 0.9987, 0.3932, 0.4707], ["O", 0.3139, 0.8453, 0.1412], ["Zn", 0.6663, 0.7564, 0.9337], ["O", 0.3166, 0.6304, 0.2733], ["O", 0.5999, 0.7435, 0.7795], ["Zn", 0.3254, 0.4279, 0.8332], ["Zn", 0.2602, 0.2749, 0.4262], ["O", 0.4103, 0.5368, 0.7291], ["O", 0.6777, 0.5186, 0.6889], ["Zn", 0.0954, 0.5624, 0.1477], ["O", 0.3953, 0.8793, 0.3819], ["Zn", 0.3367, 0.9537, 0.0324], ["O", 0.9842, 0.7786, 0.5158], ["O", 0.5599, 0.7388, 0.18], ["Zn", 0.7819, 0.6897, 0.3721], ["O", 0.5404, 0.3528, 0.5671], ["O", 0.6803, 0.2824, 0.3049], ["Zn", 0.0961, 0.5376, 0.7195], ["Zn", 0.8025, 0.397, 0.0291], ["O", 0.5925, 0.3792, 0.853], ["O", 0.1625, 0.1341, 0.3918], ["O", 0.9297, 0.9781, 0.6281], ["O", 0.5254, 0.4744, 0.3201], ["O", 0.1406, 0.8507, 0.3029], ["O", 0.6127, 0.6545, 0.4971], ["O", 0.8641, 0.2549, 0.0522], ["Zn", 0.4661, 0.65, 0.8325], ["Zn", 0.3143, 0.6171, 0.6268], ["O", 0.0466, 0.222, 0.5783], ["Zn", 0.0586, 0.0285, 0.1071], ["La", 0.8231, 0.3712, 0.7283], ["O", 0.639, 0.9856, 0.2741], ["La", 0.3043, 0.0246, 0.2818], ["O", 0.9493, 0.4948, 0.1003], ["O", 0.0518, 0.1007, 0.9569], ["O", 0.2181, 0.0667, 0.1142], ["Zn", 0.3252, 0.8573, 0.5397], ["O", 0.3915, 0.2193, 0.3419], ["O", 0.8155, 0.4821, 0.8932], ["Zn", 0.476, 0.2285, 0.4885], ["O", 0.7449, 0.8364, 0.434], ["Zn", 0.5011, 0.1668, 0.098], ["Zn", 0.769, 0.8971, 0.2735], ["O", 0.3841, 0.2757, 0.852], ["O", 0.8107, 0.3334, 0.53], ["Zn", 0.5218, 0.4257, 0.0018], ["O", 0.1818, 0.6673, 0.6971], ["O", 0.2014, 0.9481, 0.5937]]}, "structure_after_r2scan": {"lattice_angstrom": [[11.71, 0.16, 0.078], [0.16, 11.689, -0.074], [0.078, -0.074, 12.542]], "sites_fractional": [["Zn", 0.3614, 0.1966, 0.7136], ["O", 0.9473, 0.3584, 0.2976], ["O", 0.0894, 0.8856, 0.8075], ["O", 0.6121, 0.1344, 0.5003], ["O", 0.9492, 0.096, 0.2176], ["O", 0.0197, 0.8743, 0.0562], ["O", 0.177, 0.6706, 0.0693], ["Zn", 0.9419, 0.6328, 0.5486], ["O", 0.8787, 0.803, 0.2676], ["Zn", 0.917, 0.1803, 0.9161], ["O", 0.4703, 0.0242, 0.1322], ["O", 0.5757, 0.9019, 0.947], ["O", 0.3137, 0.6878, 0.4907], ["O", 0.4825, 0.8254, 0.6127], ["Zn", 0.8137, 0.0018, 0.7404], ["O", 0.6616, 0.4529, 0.0885], ["Zn", 0.1844, 0.0959, 0.5592], ["Zn", 0.6055, 0.6862, 0.6315], ["Zn", 0.9028, 0.6012, 0.9695], ["Zn", 0.544, 0.2342, 0.8667], ["O", 0.9595, 0.5026, 0.6367], ["Zn", 0.2089, 0.519, 0.3241], ["Zn", 0.217, 0.98, 0.7671], ["La", 0.6714, 0.4518, 0.4757], ["Zn", 0.2903, 0.402, 0.0714], ["Zn", 0.2507, 0.7654, 0.3637], ["Zn", 0.6493, 0.1364, 0.65], ["Zn", 0.8735, 0.893, 0.536], ["O", 0.1931, 0.4101, 0.4347], ["La", 0.2446, 0.155, 0.9515], ["La", 0.0462, 0.2895, 0.1527], ["Zn", 0.0162, 0.7584, 0.345], ["Zn", 0.4462, 0.3386, 0.2687], ["O", 0.1913, 0.4302, 0.1908], ["Zn", 0.9167, 0.1309, 0.5899], ["Zn", 0.1039, 0.2686, 0.7232], ["La", 0.5884, 0.9397, 0.4757], ["O", 0.8397, 0.0246, 0.8889], ["O", 0.8734, 0.0676, 0.4359], ["O", 0.7477, 0.9579, 0.105], ["Zn", 0.0681, 0.4158, 0.8984], ["O", 0.1613, 0.3336, 0.9948], ["La", 0.4849, 0.6668, 0.3541], ["O", 0.9732, 0.3006, 0.8253], ["Zn", 0.9035, 0.5191, 0.2665], ["O", 0.7918, 0.7145, 0.0256], ["La", 0.1692, 0.7291, 0.8904], ["O", 0.5673, 0.6188, 0.9689], ["O", 0.6814, 0.9586, 0.6593], ["O", 0.3676, 0.5008, 0.9725], ["Zn", 0.5999, 0.9121, 0.1776], ["Zn", 0.8655, 0.8343, 0.1143], ["O", 0.519, 0.1307, 0.7434], ["La", 0.5146, 0.9249, 0.7693], ["La", 0.3858, 0.6732, 0.0887], ["O", 0.3421, 0.9906, 0.8729], ["O", 0.1757, 0.4153, 0.7625], ["O", 0.4363, 0.3202, 0.1125], ["Zn", 0.5249, 0.4326, 0.6984], ["Zn", 0.0171, 0.0865, 0.3555], ["O", 0.3636, 0.7579, 0.9151], ["Zn", 0.6803, 0.6317, 0.1233], ["Zn", 0.6942, 0.014, 0.9677], ["Zn", 0.0827, 0.8394, 0.6431], ["O", 0.7985, 0.1727, 0.7011], ["O", 0.8583, 0.5567, 0.4413], ["O", 0.2047, 0.1435, 0.76], ["Zn", 0.152, 0.8154, 0.1455], ["Zn", 0.7498, 0.1955, 0.4311], ["La", 0.7589, 0.1505, 0.1724], ["Zn", 0.99, 0.9527, 0.9133], ["O", 0.6241, 0.168, 0.9903], ["O", 0.0517, 0.6022, 0.2965], ["O", 0.0386, 0.5798, 0.8817], ["Zn", 0.6634, 0.4242, 0.2364], ["Zn", 0.6692, 0.5571, 0.8333], ["O", 0.7407, 0.5765, 0.2618], ["O", 0.3277, 0.1866, 0.5634], ["La", 0.9997, 0.3832, 0.4702], ["O", 0.3092, 0.8666, 0.1195], ["Zn", 0.6569, 0.7585, 0.9428], ["O", 0.3106, 0.6385, 0.2714], ["O", 0.6109, 0.7189, 0.7842], ["Zn", 0.3206, 0.4316, 0.8336], ["Zn", 0.2557, 0.2609, 0.4276], ["O", 0.3983, 0.549, 0.7324], ["O", 0.6728, 0.5206, 0.6698], ["Zn", 0.0901, 0.5618, 0.1417], ["O", 0.3971, 0.88, 0.3899], ["Zn", 0.4064, 0.9206, 0.0029], ["O", 0.0018, 0.7738, 0.5117], ["O", 0.5601, 0.7475, 0.1843], ["Zn", 0.773, 0.6888, 0.3779], ["O", 0.5257, 0.3608, 0.5639], ["O", 0.6918, 0.2797, 0.3064], ["Zn", 0.0816, 0.5485, 0.7238], ["Zn", 0.8066, 0.4068, 0.0219], ["O", 0.5895, 0.3937, 0.8408], ["O", 0.1657, 0.1151, 0.3981], ["O", 0.9472, 0.9686, 0.6449], ["O", 0.522, 0.4692, 0.3198], ["O", 0.1403, 0.8614, 0.297], ["O", 0.6198, 0.6549, 0.482], ["O", 0.8669, 0.2575, 0.0499], ["Zn", 0.4608, 0.6506, 0.8417], ["Zn", 0.3025, 0.6235, 0.6272], ["O", 0.055, 0.2158, 0.5832], ["Zn", 0.0559, 0.029, 0.1122], ["La", 0.8201, 0.3745, 0.7242], ["O", 0.6593, 0.9998, 0.3024], ["La", 0.3106, 0.0229, 0.2643], ["O", 0.943, 0.4985, 0.0963], ["O", 0.053, 0.0971, 0.9666], ["O", 0.1916, 0.1196, 0.1448], ["Zn", 0.3392, 0.8491, 0.5408], ["O", 0.3951, 0.2126, 0.3461], ["O", 0.8084, 0.4918, 0.8878], ["Zn", 0.4716, 0.2284, 0.4903], ["O", 0.7586, 0.8357, 0.4526], ["Zn", 0.4957, 0.1721, 0.0878], ["Zn", 0.8096, 0.9386, 0.3289], ["O", 0.3776, 0.2758, 0.8541], ["O", 0.8131, 0.3149, 0.5263], ["Zn", 0.5324, 0.443, 0.9906], ["O", 0.164, 0.6865, 0.6945], ["O", 0.2181, 0.9386, 0.6112]]}, "run_times": ["r²SCAN and HSE06 on the channel in our DFT code, 2 runs (3 to 12 atoms): 10 to 58 s each on 16 vCPUs (AMD EPYC).", "melt, quench and vibrations of the glass with PET-MAD, 6 runs (126 atoms): 1,980 to 3,028 s each on 4 vCPUs (AMD EPYC).", "r²SCAN relaxation of the glass in our DFT code, 6 runs (126 atoms): 146 to 790 s each on 16 vCPUs (AMD EPYC).", "levels of the glass in our DFT code, once with HSE06 and twice with dielectric-dependent PBE0, 6 runs (126 atoms): 514 to 876 s each on 16 vCPUs (AMD EPYC).", "melt and quench of the film with PET-MAD, 16 runs (159 atoms): 1,170 to 3,720 s each on 4 vCPUs (AMD EPYC, Intel Xeon).", "relaxation of the sheet on the film with PET-MAD and D3, 16 runs (195 atoms): 300 to 738 s each on 4 vCPUs (AMD EPYC, Intel Xeon).", "r²SCAN+rVV10 relaxation of the stack in our DFT code, 16 runs (195 atoms): 84 to 333 s each on 16 vCPUs (AMD EPYC, Intel Xeon)."]}